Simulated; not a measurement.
{"formula": "KPO3", "space_group": "P2_1/c", "property": "point defect", "of": {"defect": "interstitial Li"}, "method": {"name": "r²SCAN supercell at one k-point, searched from several starting structures in PBEsol, corrected for its size, and set against HSE06's band edges", "program": "VASP 6.6.1, with our DFT code for the band edges and the permittivity, and pydefect 0.10.1 for the correction"}, "notes": ["Charges from +1 to −1 were calculated, in a supercell of 120 atoms whose images lie 11.9 Å apart. There, at one mean-value k-point, away from Γ, VASP relaxed seven defect structures with PBEsol, and then, with r²SCAN, the best at each charge that the defect held. A relaxation stops, often at its first step in the second functional, once it is predicted to gain under 4 meV more in the first or 8 meV in the second, and that gain is counted. One that runs out of steps may have up to 50 meV left. The size correction (after Kumagai and Oba) uses a static permittivity of 4.8 to 5.5 by axis.", "Only its likeliest places were calculated, so a lower one may have been missed. Only the nearest neighbours are listed, so longer bonds may be left out. HSE06 often makes so wide a gap too narrow, by a few tenths of an eV or, in the widest, by over 2 eV, so levels may lie further from one edge or both than is given, and one just inside the true gap may be missed. The edges' error also passes into the formation energies of charged states, and of those with a shallow or localised carrier.", "The remaining notes are on the crystal's structure and ground state.", "The gap in r²SCAN is typically 20 to 30% too narrow, by our tests."], "caution": "Some of these results are doubtful; see the notes after them.", "values": {"host_band_gap_eV": 7.04, "stable_charges": [1, 0], "further_charges_may_be_stable": true, "transition_levels": [{"charges": "+1/0", "above_valence_band_eV": null, "below_conduction_band_eV": null}], "formation_energy_with_fermi_level_at_valence_band_top_eV": {"+1": -3.13, "0": null}, "formation_energy_with_fermi_level_in_mid_gap_eV": 0.39, "growth_for_these_energies": {"favours_the_defect": "most", "chemical_potentials_from_elements_at_0_K_eV": {"Li": -2.45}, "in_equilibrium_with": ["solid KP₁₅ from the Materials Project", "solid K₂Li₂P₂O₇ from OQMD", "solid K₃LiP₂O₇ from the Materials Project"]}, "unpaired_electrons": {"+1": 0, "0": 1}}, "structure": {"cell": {"a": 7.371, "b": 11.976, "c": 11.913, "beta": 114.96}, "sites": [["K", "4e", 0.0746, 0.1425, 0.4198], ["K", "4e", 0.2282, 0.082, 0.8784], ["K", "4e", 0.3056, 0.744, 0.9002], ["P", "4e", 0.2495, 0.171, 0.1769], ["P", "4e", 0.2825, 0.5715, 0.6541], ["P", "4e", 0.3914, 0.5549, 0.1638], ["O", "4e", 0.1037, 0.2379, 0.2045], ["O", "4e", 0.1526, 0.6617, 0.6644], ["O", "4e", 0.1614, 0.045, 0.1437], ["O", "4e", 0.2727, 0.5484, 0.0278], ["O", "4e", 0.2846, 0.5737, 0.2439], ["O", "4e", 0.3175, 0.2096, 0.0824], ["O", "4e", 0.36, 0.5768, 0.5576], ["O", "4e", 0.439, 0.1505, 0.3094], ["O", "4e", 0.4678, 0.5553, 0.79]], "relaxed_in": "r²SCAN", "starting_structure": "a measured one from the Crystallography Open Database"}, "ground_state": {"method": "r²SCAN", "program": "our DFT code", "energy_above_hull_meV_per_atom": 0, "magnetic_order": "none"}, "notes_on_the_results": {"notes": ["Aligned by the mean electrostatic potential, HSE06's valence-band top lies 0.84 eV below r²SCAN's, and its conduction-band bottom 0.29 eV above r²SCAN's, whose gap is 5.90 eV with the supercell's settings. Unless it is said below, a deep level stays put while those edges move, so its depth changes by that edge's shift.", "It isn't known whether the defect can turn negative.", "At a charge of +1, it has 4 O at 1.86 to 1.96 Å. At a charge of 0 the defect has the localised electron. 31% of its orbital is on one P, with 60% in all on four O nearby. The P's 4 bonds to O, of 1.47 to 1.63 Å, lengthen by between 0.03 and 0.82 Å. The P moves 0.22 Å relative to those neighbours. A bond breaks between one O and one P, which part from 1.63 to 2.45 Å.", "From its element at 0 K, whatever else that would form, it costs 2.45 eV less.", "The following capture's numbers are only for information, and aren't settled, since the energy of one of its two charges isn't. At a charge of 0 the defect can capture a hole from the valence-band top, which frees 4.59 eV. The atoms then move, by 6.3 amu^½ Å in mass-weighted distance, and give 3.62 eV to phonons, so the emission peaks at 0.97 eV. Of that relaxation, 0.38 eV is the correction for the cell's size, mostly for the ions' polarisation beyond it. The motion and its forces are only those within the cell. By the forces that set off that motion, the phonons' mean energy is 43 meV, and so the Huang–Rhys factor is 85. That makes the band 0.92 eV wide at half its height in the cold, and 1.12 eV at 300 K. The two states' parabolas cross 0.07 eV up, which is the classical barrier to capture without light. Any error in HSE06's gap passes into these energies.", "At a charge of 0 the electron is loosely trapped. In our tests such ones came out up to 1.1 eV deeper than in HSE06, so that charge's energy and levels aren't settled.", "These numbers aren't settled, and are only for information. With the Fermi level at the valence-band top, the formation energy came out at 1.46 eV at a charge of 0. A localised carrier's energy is from an orbital of the distorted cell without it, and moves with its band edge from r²SCAN to HSE06. Counted from the valence-band top, the runs put the level (+1/0) at 4.59 eV.", "O₂ is taken as no richer than at 1000 K and 1 bar, and all else is at 0 K. With the Fermi level less than 3.13 eV above the valence-band top its energy is below zero, so it would form until it had pushed the Fermi level back.", "Another form of this crystal is 5 meV per atom lower, so this one may be unstable to a distortion that this supercell can't hold."], "on_the_method": {"known_error": "This sort of defect wasn't checked systematically, but donors' levels deeper than 0.1 eV were 0.4 eV from measured ones on average, and anion vacancies' 0.6 eV; formation energies were 0.5 eV off for Schottky and Frenkel pairs, nearly all in halides, and a like calculation of neutral oxygen vacancies was 0.8 eV off."}}, "run_times": {"this_property": ["Our DFT code, r²SCAN single point (60 atoms, 12 k-points): 10 s on 16 vCPUs (Intel Xeon).", "Our DFT code, HSE06 single point with band energies (60 atoms, 6 k-points, bands at 1 k-point): 5.4 min on 32 vCPUs (AMD EPYC).", "Our DFT code, r²SCAN single point with band energies (60 atoms, 24 k-points, bands at 4 k-points): 31 s on 16 vCPUs (Intel Xeon).", "Our DFT code, r²SCAN DFPT Γ-point phonons, permittivity and Born charges with their ground state (60 atoms, 12 k-points, further k-points of its own for the field's response): 4.8 min on 16 vCPUs (Intel Xeon).", "pydefect, finite-size charge corrections, 13 runs: 2 to 4 s each on 4 vCPUs, summing to 37 s.", "Its runs, timed or not, include those on the perfect crystal, and any on an element, but not those behind its hull of competing phases."]}}